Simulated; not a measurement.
{"formula": "La3InO6", "space_group": "Cmc2_1", "property": "quasiparticle band gap", "method": {"name": "G₀W₀ from r²SCAN, without phonons or spin–orbit coupling, but for the values that name the coupling", "program": "dft", "known_error": "In our tests on 25 oxides such as SnO₂, CaO and LaAlO₃, G₀W₀ from r²SCAN missed 12 measured band gaps by 0.4 eV on average, either way, and lay 0.3 above 13 edges of absorption."}, "notes": ["r²SCAN puts the empty f levels of La among the d levels and mixes the two, which GW on fixed orbitals can't undo. Where those states form the conduction bottom, the gap can come out too wide. In our tests on eleven such crystals, a start from HSE06 gave from 0.7 eV less to 0.5 more than one from r²SCAN, and 0.2 less in the median, where in other wide gaps it gives 0.2 to 0.5 more.", "For the gap with spin–orbit coupling, each band edge is moved as the coupling moves it in r²SCAN.", "Excitons absorb light below this gap: by some tens of meV in a covalent semiconductor, by up to several tenths of an eV in an oxide, and by 1 to 4 eV where molecular ions or separate groups, such as NO₂⁻ or VO₄³⁻, hold them.", "The DFT code gives the quasiparticle levels, and our own scripts extrapolate them in plane waves and k-points and interpolate them onto a denser mesh of k-points.", "Coordinates of k are in the reciprocal axes of the conventional cell."], "values": {"band_gap_eV": 4.68, "gap_type": "indirect", "valence_top_at": "zone-boundary point k = (0.5, 0.5, 0)", "conduction_bottom_at": "Γ", "least_direct_gap_eV": 4.78, "least_direct_gap_at": "Γ", "numerical_error_eV": 0.08, "quasiparticle_weight_at_valence_top": 0.76, "quasiparticle_weight_at_conduction_bottom": 0.82, "gap_between_the_same_states_in_r²SCAN_eV": 3.29, "gap_between_the_same_states_with_bare_exchange_eV": 12.1, "band_gap_with_spin_orbit_eV": 4.65, "valence_top_with_spin_orbit_at": "near k = (0.04, 0.54, 0)", "least_direct_gap_with_spin_orbit_eV": 4.78}, "structure": {"cell": {"a": 9.466, "b": 11.902, "c": 5.842}, "sites": [["La", "4a", 0, 0.1034, 0], ["La", "8b", 0.1958, 0.3934, 0.0432], ["In", "4a", 0, 0.314, 0.5678], ["O", "4a", 0, 0.2823, 0.2256], ["O", "4a", 0, 0.4681, 0.734], ["O", "8b", 0.1594, 0.0135, 0.2732], ["O", "8b", 0.1595, 0.2365, 0.7569]], "relaxed_in": "r²SCAN", "starting_structure": "a calculated one from the Alexandria database"}, "ground_state": {"method": "r²SCAN", "program": "dft", "energy_above_hull_meV_per_atom": 29, "band_gap_eV": 3.29, "magnetic_order": "none"}, "notes_on_the_results": {"notes": ["On 27 k-points, with the screening and the empty bands cut off at 100 eV, G₀W₀'s gap is an unconverged 4.27 eV. Extrapolating the mesh, from 12 and 27 points, changes that by 0.00 eV. Extrapolating the basis, by runs with harder PAW files and cutoffs of up to 260 eV on a coarser mesh, and by a remainder that is fitted to higher cutoffs in small cells, changes it by +0.42 eV. An edge lies between the mesh's points, where the correction is interpolated. The numerical error is about ±0.08 eV, mostly from the basis."]}, "run_times": {"this_property": ["G₀W₀@r²SCAN quasiparticle energies with their ground state, 4 runs (20 atoms): from 23 s (2 k-points, 829 bands, 100 eV screening cutoff) to 3.2 min (12 k-points, 829 bands, 100 eV screening cutoff) on 4 vCPUs (Intel Xeon), summing to 5.8 min.", "G₀W₀@r²SCAN quasiparticle energies with their ground state, 2 runs (20 atoms): 4.2 min (2 k-points, 3,223 bands, 260 eV screening cutoff) and 4.6 min (3×3×3 k-mesh, 829 bands, 100 eV screening cutoff) on 16 vCPUs (Intel Xeon).", "r²SCAN single point with band energies, 2 runs (20 atoms, 32 k-points): 7 s (bands at 1 k-point) and 33 s (bands at 9 k-points) on 4 vCPUs.", "r²SCAN+SOC single point with band energies (20 atoms, 32 k-points, with a search for the band edges over many further k-points): 43 s on 16 vCPUs (AMD EPYC).", "Together these used 3.0 vCPU-hours."]}}